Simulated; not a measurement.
{"formula": "LaRhIrSnP", "space_group": "P4/nmm", "property": "relaxed structure and formation energy", "method": {"name": "r²SCAN", "program": "dft", "known_error": "On compounds other than oxides and halides in our tests, it missed measured formation enthalpies by 0.06 eV per atom and volumes by 1.6% on average. Its competing phases and elements may have used any of our builds. Put on one zero, their energies agreed within 0.13 meV per atom in nine of ten, but about one magnetic run in fifty ended in another state."}, "notes": ["A learned potential took the relaxation's first steps, and DFT finished it. No distortion of lower symmetry was looked for, except any that an order of spins or orbitals brings, so the crystal may be unstable against one.", "The values with spin–orbit coupling rest on a further run, with no atom moved. All the others leave it out.", "The hull is built from a list of measured and predicted phases of these elements, in the same method. Most of those were relaxed by a learned potential and then loosely by DFT, which in a few left the potential's cell as it was.", "In our tests the cohesive energies of 22 transition metals missed by 0.4 eV per atom on average, and a compound carries its elements' errors in proportion.", "The states at the Fermi level are averaged over about 0.1 eV.", "Our list of phases has no other structure of this formula, so none was compared.", "r²SCAN puts grey tin, the reference for Sn, about 0.1 eV per atom too far below white tin, the metal (against the real difference in Mehl et al., arXiv:2010.07168). So a metal's formation energy can be about 0.1 eV too high for each Sn atom, as our fit to measured intermetallics also finds, with a wide scatter. That changes its energy above the hull only where elemental Sn is a competing phase."], "values": {"formation_energy_eV_per_atom": -0.972, "energy_above_hull_meV_per_atom": 40, "cohesive_energy_eV_per_atom": 5.6, "band_gap_eV": 0.0, "states_at_fermi_level_per_eV_per_atom": 0.38, "unenhanced_sommerfeld_coefficient_mJ_per_K2_per_mol_of_atoms": 0.89, "density_g_per_cm3": 10.29, "volume_Å3_per_atom": 18.85, "magnetic_order": "none", "formation_energy_with_spin_orbit_eV_per_atom": -0.963, "band_gap_with_spin_orbit_eV": 0.0, "states_at_fermi_level_with_spin_orbit_per_eV_per_atom": 0.36, "dimensions_of_bonding": 3, "is_polar": false, "nearest_neighbours_Å": {"Rh–P": 2.29, "Ir–P": 2.47, "Rh–Sn": 2.79, "La–Rh": 3.11}, "neighbours": {"La": "4 Rh at 3.11 Å, 4 P at 3.18 Å, 4 Ir at 3.31 Å and 4 Sn at 3.58 Å [1 more P at 3.92 Å]", "Rh": "1 P at 2.29 Å, 4 Sn at 2.79 Å and 4 La at 3.11 Å", "Ir": "4 P at 2.47 Å, 4 Ir at 2.93 Å and 4 La at 3.31 Å [IrP₄ tetrahedron, angles 107 to 114°]", "Sn": "4 Rh at 2.79 Å, 4 Sn at 2.93 Å and 4 La at 3.58 Å [distorted cuboctahedron]", "P": "1 Rh at 2.29 Å, 4 Ir at 2.47 Å and 4 La at 3.18 Å"}, "lowest_mixture_of_other_formulas": [{"formula": "LaIrP", "space_group": "P2_13", "share_of_atoms": 0.6, "formation_energy_eV_per_atom": -1.361, "structure_is_from": "Alexandria"}, {"formula": "RhSn", "space_group": "Pnma", "share_of_atoms": 0.4, "formation_energy_eV_per_atom": -0.488, "structure_is_by_analogy": true}], "energy_above_that_mixture_meV_per_atom": 40}, "structure": {"origin_choice": 2, "cell": {"a": 4.138, "c": 11.008}, "sites": [["La", "2c", 0.25, 0.25, 0.2344], ["Rh", "2c", 0.25, 0.25, 0.6702], ["Ir", "2a", 0.75, 0.25, 0], ["Sn", "2b", 0.75, 0.25, 0.5], ["P", "2c", 0.25, 0.25, 0.8781]], "relaxed_in": "r²SCAN", "before_relaxation": {"source": "a calculated one from the Open Quantum Materials Database", "space_group": "P4/nmm", "origin_choice": 2, "cell": {"a": 4.151, "c": 11.12}, "sites": [["La", "2c", 0.25, 0.25, 0.2334], ["Rh", "2c", 0.25, 0.25, 0.671], ["Ir", "2a", 0.75, 0.25, 0], ["Sn", "2b", 0.75, 0.25, 0.5], ["P", "2c", 0.25, 0.25, 0.8781]]}}, "notes_on_the_results": {"notes": ["Through its 4 P, La shares edges with 4 La and 4 Ir, and corners with 4 La (La–P–La 134°) and 8 Ir. Through its 4 P, Ir shares edges with 4 La and 4 Ir, and corners with 8 La and 4 Ir (Ir–P–Ir 114°). That count leaves out Rh and Sn.", "The formation energy is relative to double hcp La, fcc Rh, fcc Ir, grey Sn and black P (measured enthalpies usually start from red P or else from white P, which lies higher).", "The RhSn in the mixture lies 27 meV per atom below a measured form, which is in space group P2_13 (COD 1538742).", "No lower state came from starting with parallel or opposed spins."]}, "run_times": {"relaxation_and_ground_state": ["The learned potential PET-MAD, first guess at the structure, which DFT may not use (10 atoms): 15 s on 4 vCPUs (AMD EPYC).", "r²SCAN single point, 8 runs (10 atoms): from 9 s (196 k-points, light settings) to 34 s (196 k-points, spin-polarised, light settings) on 4 vCPUs (AMD EPYC), summing to 2.2 min.", "r²SCAN single point, 4 runs (20 atoms, spin-polarised, light settings): from 11 s (98 k-points) to 19 s (108 k-points) on 16 vCPUs (AMD EPYC), summing to 58 s.", "r²SCAN relaxation (10 atoms, 196 k-points, 6 steps): 20 s on 4 vCPUs (AMD EPYC).", "r²SCAN single point with band energies (10 atoms, 256 k-points, bands at 115 k-points): 11 s on 16 vCPUs (AMD EPYC).", "r²SCAN single point with density of states (10 atoms, 147 k-points, 1,176-point k-mesh for the density of states): 16 s on 4 vCPUs (AMD EPYC).", "r²SCAN+SOC single point with density of states (10 atoms, 147 k-points, 1,176-point k-mesh for the density of states): 29 s on 16 vCPUs (AMD EPYC).", "Together these used 38 vCPU-minutes."]}}